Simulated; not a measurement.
{"formula": "NbON", "space_group": "P2_1/c", "property": "surface energy and band edges", "of": {"face": "(1 0 0)", "termination": "O, with Nb at 1.14 Å beneath it as cut"}, "method": {"name": "r²SCAN on a slab, with HSE06 for the band edges that are marked so", "program": "dft", "known_error": "In our tests on ten faces, ionisation energies were on average 0.4 eV off in HSE06 and 0.8 in r²SCAN, and up to 1.1 and 1.7 too low (MgO), and seven faces' affinities 0.3 and 0.4 eV off on average, and up to 0.9 and 1.2; the surface energy is untested."}, "notes": ["The band edges are the crystal's own, and leave out the face's states in the gap.", "The cut breaks 15.3 Nb–O (2.08 Å) bonds per nm², for the two new faces together.", "The slab is bare and stoichiometric. A learned potential (PET-OMat) chose its cut and starting positions, from which r²SCAN relaxed it, with its middle held. A reconstruction may have been missed.", "The remaining notes are on the crystal's structure and ground state.", "The gap in r²SCAN is typically 20 to 30% too narrow, by our tests."], "values": {"surface_energy_J_per_m2": 1.32, "ionisation_energy_eV": 7.19, "electron_affinity_eV": 5.2, "ionisation_energy_hse06_eV": 7.78, "electron_affinity_hse06_eV": 5.02, "gap_at_face_eV": 1.83, "filled_surface_states_above_valence_top_eV": 0.16, "tensile_surface_stress_averaged_over_directions_N_per_m": 0.5, "outer_atoms_move_out_from_slab_middle_A": {"O": -0.05}}, "structure": {"cell": {"a": 4.982, "b": 5.04, "c": 5.197, "beta": 99.72}, "sites": [["Nb", "4e", 0.2074, 0.0483, 0.2804], ["O", "4e", 0.4394, 0.1782, 0.6503], ["N", "4e", 0.0547, 0.7451, 0.5253]], "relaxed_in": "r²SCAN", "starting_structure": "a measured one from the Crystallography Open Database", "slab": {"atoms": 60, "thickness_A": 24.6, "surface_cell": {"a": 5.04, "b": 5.2, "gamma": 90.0}}}, "ground_state": {"method": "r²SCAN", "program": "dft", "energy_above_hull_meV_per_atom": 0, "magnetic_order": "none"}, "run_times": {"this_property": ["The learned potential PET-OMat, first guess at the structure, which DFT may not use (12 atoms): 10 s on 4 vCPUs (Intel Xeon).", "The learned potential PET-OMat, screening and relaxations of candidate slabs, 3 runs (at most 128 atoms): from 37 s (1 face) to 3.9 min (15 faces) on 16 vCPUs (Intel Xeon), summing to 5.7 min.", "r²SCAN relaxation in a fixed cell, 6 runs (cell with vacuum): from 10 s (24 atoms, 16 k-points, 7 steps) to 39 s (60 atoms, 16 k-points, 6 steps) on 16 vCPUs (AMD EPYC), summing to 2.5 min.", "r²SCAN single point, 7 runs: from 7 s (12 atoms, 80 k-points) to 29 s (36 atoms, 16 k-points, cell with vacuum) on 4 vCPUs (AMD EPYC), summing to 1.7 min.", "r²SCAN single point, 5 runs (cell with vacuum): from 9 s (24 atoms, 20 k-points) to 27 s (60 atoms, 16 k-points) on 16 vCPUs (AMD EPYC), summing to 91 s.", "r²SCAN single point with band energies, 3 runs (cell with vacuum): from 32 s (60 atoms, 16 k-points, bands at 28 k-points) to 60 s (72 atoms, 12 k-points, bands at 20 k-points) on 16 vCPUs (AMD EPYC), summing to 2.1 min.", "r²SCAN single point with band energies, 2 runs (12 atoms, bands at 1 k-point): 7 s (60 k-points) and 8 s (80 k-points) on 4 vCPUs (AMD EPYC).", "HSE06 single point with band energies (12 atoms, 80 k-points, bands at 5 k-points): 19 s on 16 vCPUs (AMD EPYC).", "HSE06 single point, 3 runs (cell with vacuum): from 1.7 min (24 atoms, 9 k-points) to 6.7 min (48 atoms, 4 k-points) on 16 vCPUs (AMD EPYC), summing to 11 min.", "Together these used 6.3 vCPU-hours.", "These runs were for 3 cuts of its faces together."]}}